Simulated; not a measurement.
{"formula": "Mg3CdTe4", "space_group": "P-43m", "property": "a dopant's or impurity's charge states, levels and formation energy", "of": {"defect": "Cr on Cd's site"}, "series": ["Guests on Cd's site in Mg3CdTe4 (P-43m)", "Cr on Cd's site in different crystals"], "results": {"r²SCAN+rVV10": {"method": {"name": "r²SCAN+rVV10 supercell at one k-point, searched from several starting structures in PBEsol, corrected for its size, and set against HSE06's band edges, with the energies of the states that are stable or nearly so from a larger supercell of 96 atoms", "program": "VASP 6.6.1 for the supercells and the alignment of the band edges, and our DFT code for the host's permittivities, gap in HSE06 and competing phases, with our own scripts for the search, the relaxations and the size correction", "known_error": "As it's run here, against 45 measured levels of 3d metals on a site (19 in Si or Ge), this method was 0.21 eV off on average, or 17% of the gap (101% at worst), and mostly too high, where guessing mid-gap is 24% off. Any that it didn't find in the gap (8) count as at its edge. That missed our pass mark, since it often mistook the change from one guest to another. As it's run here, 30 levels of 3d metals were 0.19 eV from measured ones on average, or 22% of their mean depth, and mostly too high. Any that it didn't find in the gap (1) count as at its edge. The tests of the method as it's run here weren't blind: the calculation, and our rules for which values count, were refined after results on those cases had been seen, though nothing was fitted to them. With earlier builds and no larger supercell, a blind test passed our mark on 28 levels of Ti to Cu, nearly all in tetrahedral semiconductors, whose depths were 0.18 eV from measured ones on average (21% of the mean depth), though both in gaps of over 3.5 eV were 0.8 eV too high. Formation energies were checked only for 8 interstitial 3d metals in Si, and were 0.43 eV (16%) from measured ones on average, and mostly too low.", "formation_energies": "They are VASP's, all raised by 0.02 eV, which is our DFT code's difference from it on single points at a charge of 0, each with its own elements. That is because VASP's PAW files here are lighter."}, "values": {"host_band_gap_in_HSE06_eV": 2.75, "stable_charges": [1, 0, -1], "transition_levels": [{"charges": "+1/0", "above_valence_band_eV": 0.66, "below_conduction_band_eV": 2.09}, {"charges": "0/-1", "above_valence_band_eV": 1.85, "below_conduction_band_eV": 0.91}], "formation_energy_with_fermi_level_at_valence_band_top_eV": {"+2": 0.37, "+1": 0.33, "0": 0.99, "-1": 2.84}, "formation_energy_with_fermi_level_in_mid_gap_eV": 0.99, "growth_for_these_energies": {"favours_the_defect": "most", "chemical_potentials_from_elements_at_0_K_eV": {"Cr": 0.0, "Cd": -0.23}, "in_equilibrium_with": ["elemental Cr", "solid Cr₃Te₄ from the Materials Project", "solid CdTe from the Materials Project"]}, "unpaired_electrons": {"+1": 3, "0": 4, "-1": 5}, "capture_of_a_carrier": {"charge_before": -1, "captures": "hole", "zero_phonon_line_eV": 1.85, "relaxation_energy_eV": 0.22, "mean_phonon_energy_meV": 25, "huang_rhys_factor": 8.8, "classical_barrier_to_nonradiative_capture_eV": 2.97, "emission_peak_if_radiative_eV": 1.62, "emission_width_at_300_K_eV": 0.26}}, "bader_charges": {"method": "Bader's partition of r²SCAN+rVV10's density in our DFT code, on VASP's structures and spins, in units of e. They are usually much smaller than formal charges.", "by_the_cell's_charge": {"+1": {"guest": 1.06, "atom_that_it_replaces": 0.62, "nearest_neighbours": [{"element": "Te", "count": 4, "mean_charge": -1.3, "in_the_perfect_crystal": -1.36}]}, "0": {"guest": 0.97, "atom_that_it_replaces": 0.62, "nearest_neighbours": [{"element": "Te", "count": 4, "mean_charge": -1.44, "in_the_perfect_crystal": -1.36}]}, "−1": {"guest": 0.69, "atom_that_it_replaces": 0.62, "nearest_neighbours": [{"element": "Te", "count": 4, "mean_charge": -1.54, "in_the_perfect_crystal": -1.36}]}}}, "second_code": {"method": "Our DFT code repeated the stable states in r²SCAN+rVV10 as single points on VASP's structures and spins, with its own PAW files and its own energies of the elements. It then searched each for a lower electronic state, with the spin free and the atoms held. The structures, the band edges, any change in a larger supercell and any hydrogen-like estimate are taken from the first calculation, so those aren't checked.", "levels_above_valence_band": {"(+1/0)": {"VASP_eV": 0.66, "dft_eV": 0.68, "difference_as_percent_of_the_gap": 0.4}, "(0/−1)": {"VASP_eV": 1.85, "dft_eV": 1.9, "difference_as_percent_of_the_gap": 1.8}}, "formation_energy_from_the_elements_in_mid_gap": {"VASP_eV": 1.2, "dft_eV": 1.22, "difference_as_percent": 1.7}, "search_by_charge": {"+1": "It found no state more than 0.05 eV lower.", "0": "It found no state more than 0.05 eV lower.", "−1": "It found no state more than 0.05 eV lower."}}}, "HSE06": {"method": {"name": "HSE06 supercell at one k-point, with the atoms relaxed from where r²SCAN+rVV10 left them after a search in PBEsol, and corrected for its size, with r²SCAN+rVV10's changes of energy in a larger supercell of 96 atoms", "program": "Our DFT code, after the semilocal runs in VASP 6.6.1, with our own scripts for the search, the relaxations and the size correction", "known_error": "As it's run here, against 45 measured levels of 3d metals on a site (19 in Si or Ge), this method was 0.18 eV off on average, or 16% of the gap (101% at worst), where guessing mid-gap is 24% off. Any that it didn't find in the gap (7) count as at its edge. That missed our pass mark, since it often mistook the change from one guest to another. As it's run here, 30 levels of 3d metals were 0.18 eV from measured ones on average, or 21% of their mean depth. Any that it didn't find in the gap (5) count as at its edge. The tests of the method as it's run here weren't blind: the calculation, and our rules for which values count, were refined after results on those cases had been seen, though nothing was fitted to them."}, "values": {"host_band_gap_eV": 2.75, "stable_charges": [1, 0, -1], "transition_levels": [{"charges": "+1/0", "above_valence_band_eV": 0.28, "below_conduction_band_eV": 2.47}, {"charges": "0/-1", "above_valence_band_eV": 1.88, "below_conduction_band_eV": 0.88}], "capture_of_a_carrier": {"charge_before": -1, "captures": "hole", "zero_phonon_line_eV": 1.88, "relaxation_energy_eV": 0.24, "mean_phonon_energy_meV": 26, "huang_rhys_factor": 9.0, "classical_barrier_to_nonradiative_capture_eV": 2.86, "emission_peak_if_radiative_eV": 1.64, "emission_width_at_300_K_eV": 0.27}}}, "DD-RSH-CAM": {"method": {"name": "DD-RSH-CAM supercell at one k-point, with the atoms relaxed from where r²SCAN+rVV10 left them after a search in PBEsol, and also from where the other hybrid did, and corrected for its size, with r²SCAN+rVV10's changes of energy in a larger supercell of 96 atoms", "program": "Our DFT code, after the semilocal runs in VASP 6.6.1, with our own scripts for the search, the relaxations and the size correction", "known_error": "As it's run here, against 42 measured levels of 3d metals on a site (19 in Si or Ge), this method was 0.23 eV off on average, or 19% of the gap (89% at worst), where guessing mid-gap is 24% off. Any that it didn't find in the gap (7) count as at its edge. That missed our pass mark, since it often mistook the change from one guest to another. It gave no value for 3 more. As it's run here, 27 levels of 3d metals were 0.44 eV from measured ones on average, or 51% of their mean depth. We count that as a miss. Any that it didn't find in the gap (7) count as at its edge. It gave no value for 3 more, which may be the harder ones. The tests of the method as it's run here weren't blind: the calculation, and our rules for which values count, were refined after results on those cases had been seen, though nothing was fitted to them."}, "values": {"host_band_gap_eV": 3.36, "stable_charges": [1, 0, -1], "transition_levels": [{"charges": "+1/0", "above_valence_band_eV": 0.05, "below_conduction_band_eV": 3.31}, {"charges": "0/-1", "above_valence_band_eV": 2.51, "below_conduction_band_eV": 0.84}], "capture_of_a_carrier": {"charge_before": -1, "captures": "hole", "zero_phonon_line_eV": 2.51, "relaxation_energy_eV": 0.21, "mean_phonon_energy_meV": 30, "huang_rhys_factor": 7.2, "classical_barrier_to_nonradiative_capture_eV": 6.21, "emission_peak_if_radiative_eV": 2.3, "emission_width_at_300_K_eV": 0.26}}}}, "agreement": "The functionals r²SCAN+rVV10, HSE06 and DD-RSH-CAM agree that this defect can turn positive (a donor level) or negative (an acceptor level), and that it is stable at a charge of +1, 0 and −1. A level counts here however deep it is, and needn't dope the crystal. Of the levels that can be compared, (+1/0) differs most: r²SCAN+rVV10, HSE06 and DD-RSH-CAM put it 24%, 10% and 1% of the way up their gaps, and differ by 23% of the gap. These results aren't independent: the hybrids start from r²SCAN+rVV10's structures and spins, or from each other's, and try no other charge, and r²SCAN+rVV10 takes HSE06's band edges.", "formation_energy_from_the_elements_in_mid_gap": {"about": "The guest comes from its element at 0 K, and any atom that it replaces returns to its own, so no compound limits their chemical potentials. The Fermi level is in the middle of HSE06's gap, and each method has its own lowest charge there. The elements have r²SCAN's structures and magnetic orders in each method, but for weak moments and moves worth under 0.05 eV, and any change that r²SCAN found in a larger supercell is added in each. Unless it's noted otherwise, the r²SCAN and rev-vdW-DF2 values are VASP's, shifted by our DFT code's difference from it on single points in r²SCAN. The HSE06 value comes from the same code and supercells as its levels, with no dispersion forces. The rev-vdW-DF2 value comes from single points in VASP on r²SCAN's structures and spins, at each charge within 0.5 eV of the lowest in r²SCAN. HSE06's and rev-vdW-DF2's formation energies haven't been checked against measurements. HSE06's value rests on elemental Cr, and a hybrid is poorly suited to a magnetic metal.", "r²SCAN+rVV10": {"program": "VASP, shifted towards our DFT code", "charge": 0, "energy_eV": 1.22}, "HSE06": {"program": "our DFT code", "charge": 0, "energy_eV": 0.7, "by_charge_with_fermi_level_at_valence_band_top_eV": {"+1": 0.42, "0": 0.7, "−1": 2.57}}, "rev-vdW-DF2": {"program": "VASP, shifted towards our DFT code", "charge": 0, "energy_eV": 1.65}, "agreement": {"on_the_sign": "they agree", "spread_eV": 0.95, "spread_as_percent_of_the_mean_size": 80}}, "explaining_quantities": {"about": "These are for the first supercell, and the charges that came out stable, except those whose energy is only an estimate. Each functional relaxes from the last one's structure, and stops once it's predicted to gain under 8 meV more (16 in r²SCAN, after its first step), so distances may be a few hundredths of an Å off its own minimum, or still the last one's. One k-point can split bonds that should be equal, by as much as 6% for a soft centre in a narrow gap, and so a splitting of that size doesn't show a real distortion. A guest's move off its site may be false too. Orbitals are Kohn–Sham ones at the supercell's one k-point, which misses the band edges, and count from that functional's own valence-band top with no correction for the cell's charge, so they aren't transition levels. The nearest atoms needn't all be bonded.", "host_band_edges_on_r²SCAN+rVV10's_structure_with_the_mean_potentials_aligned": {"r²SCAN+rVV10": {"valence_band_top_eV": 0.0, "conduction_band_bottom_eV": 2.4}, "HSE06": {"valence_band_top_eV": -0.29, "conduction_band_bottom_eV": 2.46}}, "host_static_permittivity_in_r²SCAN_principal_values": [7.9, 7.9, 7.9], "r²SCAN+rVV10": {"moments_and_shares": "within VASP's atomic spheres", "nearest_atoms_of_the_replaced_atom_Å": {"Te": [2.83, 2.83, 2.83, 2.83]}, "by_charge": {"+1": {"nearest_atoms_Å": {"Te": [2.67, 2.67, 2.67, 2.67]}, "guest_off_its_site_Å": 0.09, "largest_move_of_a_host_atom_Å": 0.23, "the_cell's_moment_μB": 3, "moment_on_the_guest_μB": 3.07, "highest_filled_orbital": {"eV": -0.05, "percent_on_the_guest": 45}, "lowest_empty_orbital": {"eV": 0.5, "percent_on_the_guest": 64}}, "0": {"no_atom_moved_in_this_functional": true, "nearest_atoms_Å": {"Te": [2.71, 2.71, 2.72, 2.73]}, "guest_off_its_site_Å": 0.04, "largest_move_of_a_host_atom_Å": 0.18, "the_cell's_moment_μB": 4, "moment_on_the_guest_μB": 3.42, "highest_filled_orbital": {"eV": 0.6, "percent_on_the_guest": 70}, "lowest_empty_orbital": {"eV": 1.17, "percent_on_the_guest": 76}}, "-1": {"no_atom_moved_in_this_functional": true, "nearest_atoms_Å": {"Te": [2.76, 2.76, 2.76, 2.77]}, "guest_off_its_site_Å": 0.04, "largest_move_of_a_host_atom_Å": 0.1, "the_cell's_moment_μB": 5, "moment_on_the_guest_μB": 3.78, "highest_filled_orbital": {"eV": 1.82, "percent_on_the_guest": 87}, "lowest_empty_orbital": {"eV": 3.23, "percent_on_the_guest": 1}}}}, "HSE06": {"moments_and_shares": "Hirshfeld's and Voronoi's, in our DFT code", "nearest_atoms_of_the_replaced_atom_Å": {"Te": [2.83, 2.83, 2.83, 2.83]}, "by_charge": {"+1": {"no_atom_moved_in_this_functional": true, "nearest_atoms_Å": {"Te": [2.67, 2.67, 2.67, 2.67]}, "guest_off_its_site_Å": 0.09, "largest_move_of_a_host_atom_Å": 0.23, "the_cell's_moment_μB": 3, "moment_on_the_guest_μB": 3.44, "highest_filled_orbital": {"eV": -0.28, "percent_on_the_guest": 12}, "lowest_empty_orbital": {"eV": 0.91, "percent_on_the_guest": 48}}, "0": {"nearest_atoms_Å": {"Te": [2.75, 2.75, 2.76, 2.76]}, "guest_off_its_site_Å": 0.02, "largest_move_of_a_host_atom_Å": 0.15, "the_cell's_moment_μB": 4, "moment_on_the_guest_μB": 3.83, "highest_filled_orbital": {"eV": 0.07, "percent_on_the_guest": 28}, "lowest_empty_orbital": {"eV": 1.99, "percent_on_the_guest": 68}}, "-1": {"nearest_atoms_Å": {"Te": [2.79, 2.79, 2.79, 2.8]}, "guest_off_its_site_Å": 0.03, "largest_move_of_a_host_atom_Å": 0.06, "the_cell's_moment_μB": 5, "moment_on_the_guest_μB": 4.45, "highest_filled_orbital": {"eV": 1.49, "percent_on_the_guest": 69}, "lowest_empty_orbital": {"eV": 3.71, "percent_on_the_guest": 1}}}}, "DD-RSH-CAM": {"moments_and_shares": "Hirshfeld's and Voronoi's, in our DFT code", "nearest_atoms_of_the_replaced_atom_Å": {"Te": [2.84, 2.84, 2.84, 2.84]}, "by_charge": {"+1": {"nearest_atoms_Å": {"Te": [2.7, 2.71, 2.73, 2.75]}, "guest_off_its_site_Å": 0.12, "largest_move_of_a_host_atom_Å": 0.2, "the_cell's_moment_μB": 3, "moment_on_the_guest_μB": 3.65, "highest_filled_orbital": {"eV": -0.33, "percent_on_the_guest": 0}, "lowest_empty_orbital": {"eV": 0.78, "percent_on_the_guest": 23}}, "0": {"nearest_atoms_Å": {"Te": [2.8, 2.8, 2.81, 2.81]}, "guest_off_its_site_Å": 0.02, "largest_move_of_a_host_atom_Å": 0.11, "the_cell's_moment_μB": 4, "moment_on_the_guest_μB": 3.86, "highest_filled_orbital": {"eV": -0.21, "percent_on_the_guest": 7}, "lowest_empty_orbital": {"eV": 3.49, "percent_on_the_guest": 70}}, "-1": {"nearest_atoms_Å": {"Te": [2.82, 2.82, 2.82, 2.83]}, "guest_off_its_site_Å": 0.03, "largest_move_of_a_host_atom_Å": 0.06, "the_cell's_moment_μB": 5, "moment_on_the_guest_μB": 4.58, "highest_filled_orbital": {"eV": 1.09, "percent_on_the_guest": 59}, "lowest_empty_orbital": {"eV": 4.35, "percent_on_the_guest": 0}}}}}, "structure": {"host": {"relaxed_in": "r²SCAN+rVV10", "relaxed_by": "our DFT code", "cell": {"a": 6.458}, "sites": [["Mg", "3c", 0, 0.5, 0.5], ["Cd", "1a", 0, 0, 0], ["Te", "4e", 0.2529, 0.2529, 0.2529]], "starting_structure": "an ordered model of a disordered alloy, made by putting other elements into a structure from the Materials Project or the Crystallography Open Database and relaxing it with the learned potential PET-OMat"}, "defect_in_r²SCAN+rVV10": {"supercell_vectors_Å": [[6.458, -6.458, 6.458], [6.458, -6.458, -6.458], [6.458, 12.917, 0.0]], "the_16_nearest_atoms_from_the_guest_by_charge_Å": {"+1": [["Te", -1.66, 1.59, -1.35], ["Te", 1.67, -1.57, -1.38], ["Te", -1.57, -1.45, 1.6], ["Te", 1.55, 1.48, 1.59], ["Mg", -0.03, -3.16, -3.05], ["Mg", 0.04, 3.18, -3.04], ["Mg", -3.26, -0.01, -3.1], ["Mg", 3.27, 0.04, -3.11], ["Mg", 0.01, -3.17, 3.26], ["Mg", -3.25, -3.19, 0.06], ["Mg", -0.01, 3.2, 3.26], ["Mg", 3.25, 3.21, 0.06], ["Mg", 3.25, -0.05, 3.3], ["Mg", -3.26, 0.08, 3.31], ["Mg", 3.31, -3.27, 0.15], ["Mg", -3.31, 3.3, 0.16]], "0": [["Te", -1.63, 1.63, -1.42], ["Te", 1.63, -1.63, -1.43], ["Te", 1.6, 1.61, 1.51], ["Te", -1.62, -1.6, 1.5], ["Mg", 3.2, -0.01, -3.1], ["Mg", -0.01, 3.2, -3.1], ["Mg", 0.0, -3.2, -3.1], ["Mg", -3.2, 0.01, -3.1], ["Mg", 3.19, 0.01, 3.19], ["Mg", -0.02, -3.19, 3.18], ["Mg", -3.2, 0.0, 3.19], ["Mg", 0.01, 3.2, 3.19], ["Mg", 3.26, 3.27, 0.03], ["Mg", -3.27, -3.27, 0.03], ["Mg", 3.29, -3.29, 0.06], ["Mg", -3.3, 3.29, 0.06]], "-1": [["Te", 1.57, 1.63, 1.57], ["Te", 1.56, -1.59, -1.63], ["Te", -1.61, -1.59, 1.57], ["Te", -1.59, 1.6, -1.61], ["Mg", 3.16, 0.04, 3.16], ["Mg", 3.17, -3.18, -0.07], ["Mg", -0.03, -3.19, 3.17], ["Mg", -3.21, -0.01, 3.17], ["Mg", -0.01, 3.22, 3.18], ["Mg", 3.17, 3.22, 0.0], ["Mg", 3.17, -0.02, -3.23], ["Mg", -3.21, -3.19, 0.0], ["Mg", -3.21, 3.21, -0.07], ["Mg", -3.2, 0.05, -3.22], ["Mg", 0.01, -3.2, -3.25], ["Mg", -0.06, 3.21, -3.24]]}}}, "notes": {"on all the methods": ["Charges from +4 to −2 were calculated, in a supercell of 48 atoms whose images lie 11.2 Å apart. There, at one mean-value k-point, away from Γ, VASP relaxed 53 defect structures with PBEsol, and then, with r²SCAN+rVV10, the best at each charge that the defect held. A relaxation stops, often at its first step in the second functional, once it is predicted to gain under 4 meV more in the first or 8 meV in the second (16 after its first step), and that gain is counted. One that runs out of steps may have up to 50 meV left. The size correction (after Kumagai and Oba) uses a static permittivity of 7.9. Of the structures in PBEsol, 16 began from random distortions, at charges of +2, +1, 0 and −1. Where PBEsol left other forms near the best there, the lowest few were relaxed in r²SCAN+rVV10 too. That stage found no clearly lower state that is counted.", "Only the nearest neighbours are listed, so longer bonds may be left out.", "Every value leaves out spin–orbit coupling, which in r²SCAN+rVV10 narrows the host's gap by 0.26 eV (11%).", "The host was relaxed with its symmetry kept. On a coarser k-mesh that both codes took, VASP's gap with the supercell's PAW files differs from our DFT code's in HSE06 by −0.081 eV (−3.0%), and in DD-RSH-CAM by −0.085 eV (−2.5%). The conduction-band bottom is set by our DFT code's gap, so depths below it from VASP's cells would change by as much against VASP's own.", "DD-RSH-CAM's share of exact exchange comes from the electronic permittivity in r²SCAN, and wasn't made self-consistent. Fitted to the screening in the random-phase approximation on r²SCAN's bands, its inverse range is 1.11 Å⁻¹.", "The search can still miss a lower structure. In 91 settled defects of a random sample, twelve further random starting structures at each charge that they held lowered the least energy at some Fermi level by over 0.1 eV in 11, in r²SCAN's first supercell. The median of those falls was 0.4 eV (17% of the gap), and the largest 1.9 eV. Counting unstable charges too, 27 of 424 states fell by over 0.1 eV. This record's values include no such further random structures.", "To scale any error here, 0.1 eV is 3.6% of this crystal's gap in HSE06. The tests and other runs of ours that the methods' notes cite mostly used earlier builds of the programs."], "on r²SCAN+rVV10": ["Aligned by the mean electrostatic potential, HSE06's valence-band top lies 0.29 eV below r²SCAN+rVV10's, and its conduction-band bottom 0.06 eV above r²SCAN+rVV10's, whose gap is 2.40 eV with the supercell's settings. Unless it is said below, a deep level stays put while those edges move, so its depth changes by that edge's shift.", "With r²SCAN+rVV10, VASP also relaxed the states that are stable or nearly so in a larger supercell, of 96 atoms whose images lie 15.8 Å apart, and corrected them likewise. That changed their energies by −0.14 eV at +2, −0.03 eV at +1, −0.01 eV at 0 and −0.03 eV at −1. The results include those changes, while the structures and the relaxation that follows a capture are the first cell's. Any other charge takes the change of the nearest one that was repeated. Counting from the valence-band top, the first cell alone gave (+1/0) at 0.64 eV; (0/−1) at 1.87 eV.", "At a charge of +1, with three unpaired electrons and 88% of the atoms' spin on one Cr, it has 4 Te at 2.67 Å, where Cd had 4 Te at 2.83 Å. At a charge of 0, with four unpaired electrons and 95% of the atoms' spin on one Cr, it has 4 Te at 2.72 Å, where Cd had 4 Te at 2.83 Å. At a charge of −1, with five unpaired electrons and 96% of the atoms' spin on one Cr, it has 4 Te at 2.76 Å, where Cd had 4 Te at 2.83 Å.", "These energies put the crystal 1 meV per atom above its competing phases of other formulas, which is within the functional's error, so it is taken as level with them, which narrows the chemical potentials' range or fixes them.", "At a charge of −1 the defect can capture a hole from the valence-band top, which frees 1.85 eV. The atoms then move, by 3.4 amu^½ Å in mass-weighted distance, and give 0.22 eV to phonons, so the emission peaks at 1.62 eV. Of that relaxation, 0.09 eV is the correction for the cell's size, mostly for the ions' polarisation beyond it. The motion and its forces are only those within the cell. By the forces that set off that motion, the phonons' mean energy is 25 meV, and so the Huang–Rhys factor is 8.8. That makes the band 0.18 eV wide at half its height in the cold, and 0.26 eV at 300 K. The two states' parabolas cross 3.0 eV up, which is the classical barrier to capture without light. Any error in HSE06's gap passes into these energies. Stiff modes rule the phonons' mean energy, so the Huang–Rhys factor is a lower bound. This isn't the light of a transition within Cr's own d or f shells, which wasn't calculated. In our tests of an earlier version of this method in GaN, emission peaks were 0.15 to 0.9 eV too low, or 4 to 26% of its gap.", "Where Cr has a partly filled d or f shell, its levels are less sure, since r²SCAN misplaces such a shell.", "No formation energy is given at a charge of +4 or −2, where the spin that lay lowest in PBEsol had some of its charge in a band, so that the one that was kept may be an excited state.", "HSE06 often makes so wide a gap too narrow, by a few tenths of an eV or, in the widest, by over 2 eV, so levels may lie further from one edge or both than is given, and one just inside the true gap may be missed. The edges' error also passes into the formation energies of charged states, and of those with a shallow or localised carrier.", "The chemical potentials rest on energies at 0 K in r²SCAN+rVV10, by our DFT code, of the elements, the host and any competing phases, each relaxed within its symmetry and searched for lower magnetic states in small cells. Those phases were picked from lists of known and predicted crystals by earlier calculations and learned potentials' estimates, so one may have been missed. Unmeasured cells that seem to be only the host with a little of the guest weren't counted."], "on HSE06": ["Our DFT code then relaxed the perfect cell and eight of the defect's structures in HSE06, on the same lattice but without dispersion forces. The perfect cell's atoms hardly moved. The valence-band top and the gap of 2.75 eV are HSE06's by our DFT code for the crystal's own cell, whose atoms were relaxed likewise, but on a k-mesh and with its symmetry kept. That hardly changed the gap.", "At each structure's end our DFT code searched for a lower electronic state, with the net spin free. The atoms were held in that search, so it can miss a state that is lower only once they have moved. At a charge of +4 it found a state 0.59 eV lower, with a net moment of 0.0 μB, which isn't counted, since a carrier is in a band or a wide orbital there, which gains too much by exchange with itself in so small a cell. At a charge of −2 it found a state 3.56 eV lower, with a net moment of 4.0 μB, which isn't counted, since a carrier is in a band or a wide orbital there, which gains too much by exchange with itself in so small a cell.", "With r²SCAN+rVV10, VASP also relaxed the states that are stable or nearly so in a larger supercell, of 96 atoms whose images lie 15.8 Å apart, and corrected them likewise. That changed their energies by −0.14 eV at +2, −0.03 eV at +1, −0.01 eV at 0 and −0.03 eV at −1. HSE06 wasn't run in that cell, and its energies at those charges are given the same changes. Any other charge takes the change of the nearest one that was repeated.", "As the Fermi level rises through the gap, the defect's charge goes from +1 to 0, then −1. (+1/0) lies 0.28 eV above the valence-band top and 2.47 eV below the conduction-band bottom. (0/−1) lies 1.88 eV above the valence-band top and 0.88 eV below the conduction-band bottom.", "Counting from the valence-band top, the study from r²SCAN+rVV10's energies, in the same gap, has (+1/0) at 0.66 eV; (0/−1) at 1.85 eV.", "At a charge of +1, with three unpaired electrons and 88% of the atoms' spin on one Cr, it has 4 Te at 2.67 Å, where Cd had 4 Te at 2.83 Å. At a charge of 0, with four unpaired electrons and 96% of the atoms' spin on one Cr, it has 4 Te at 2.76 Å, where Cd had 4 Te at 2.83 Å. At a charge of −1, with five unpaired electrons and 89% of the atoms' spin on one Cr, it has 4 Te at 2.79 Å, where Cd had 4 Te at 2.83 Å.", "The defect's own relaxation in HSE06 gained 0.08 eV at +4, 0.00 eV at +2, 0.00 eV at +1, 0.02 eV at 0, 0.01 eV at −1 and 0.02 eV at −2.", "At a charge of −1 the defect can capture a hole from the valence-band top, which frees 1.88 eV. The atoms then move, by 3.3 amu^½ Å in mass-weighted distance, and give 0.24 eV to phonons, so the emission peaks at 1.64 eV. Of that relaxation, 0.10 eV is the correction for the cell's size, mostly for the ions' polarisation beyond it. The motion and its forces are only those within the cell. By the forces that set off that motion, the phonons' mean energy is 26 meV, and so the Huang–Rhys factor is 9.0. That makes the band 0.18 eV wide at half its height in the cold, and 0.27 eV at 300 K. The two states' parabolas cross 2.9 eV up, which is the classical barrier to capture without light. Any error in HSE06's gap passes into these energies. Stiff modes rule the phonons' mean energy, so the Huang–Rhys factor is a lower bound. This isn't the light of a transition within Cr's own d or f shells, which wasn't calculated. This hybrid's light, as it's calculated here, wasn't checked against measurement.", "Where Cr has a partly filled d or f shell, its levels are less sure, since its starting structures and spins come from semilocal functionals, and a hybrid too can misplace such a shell.", "HSE06 often makes so wide a gap too narrow, by a few tenths of an eV or, in the widest, by over 2 eV, so levels may lie further from one edge or both than is given, and one just inside the true gap may be missed."], "on DD-RSH-CAM": ["Our DFT code then relaxed the perfect cell and nine of the defect's structures in DD-RSH-CAM, on the same lattice but without dispersion forces. The perfect cell's atoms moved by up to 0.01 Å, which gained 0.00 eV, and the defect's structures were given the same moves beforehand. The valence-band top and the gap of 3.36 eV are DD-RSH-CAM's by our DFT code for the crystal's own cell, whose atoms were relaxed likewise, but on a k-mesh and with its symmetry kept. That narrowed the gap by 0.01 eV. DD-RSH-CAM's share of exact exchange falls from 100% at short range to 18% at long range, which is the inverse of the crystal's electronic permittivity, and is half way between at 0.4 Å.", "At each structure's end our DFT code searched for a lower electronic state, with the net spin free. The atoms were held in that search, so it can miss a state that is lower only once they have moved. At a charge of −2 it found a state 4.30 eV lower, with a net moment of 4.0 μB, which isn't counted, since a carrier is in a band or a wide orbital there, which gains too much by exchange with itself in so small a cell.", "At a charge of +2 the defect was also relaxed from the structure and spin that it has in HSE06, which gave no clearly lower state that it holds tightly.", "With r²SCAN+rVV10, VASP also relaxed the states that are stable or nearly so in a larger supercell, of 96 atoms whose images lie 15.8 Å apart, and corrected them likewise. That changed their energies by −0.14 eV at +2, −0.03 eV at +1, −0.01 eV at 0 and −0.03 eV at −1. DD-RSH-CAM wasn't run in that cell, and its energies at those charges are given the same changes. Any other charge takes the change of the nearest one that was repeated.", "As the Fermi level rises through the gap, the defect's charge goes from +1 to 0, then −1. (+1/0) lies 0.05 eV above the valence-band top and 3.31 eV below the conduction-band bottom. (0/−1) lies 2.51 eV above the valence-band top and 0.84 eV below the conduction-band bottom.", "Counting from the valence-band top, the study from r²SCAN+rVV10's energies, in HSE06's gap of 2.8 eV, has (+1/0) at 0.66 eV; (0/−1) at 1.85 eV. That puts (+1/0) 2.09 eV and (0/−1) 0.91 eV below HSE06's conduction-band bottom.", "At a charge of +1, with three unpaired electrons and 84% of the atoms' spin on one Cr, it has 4 Te at 2.70 to 2.75 Å, where Cd had 4 Te at 2.84 Å. At a charge of 0, with four unpaired electrons and 96% of the atoms' spin on one Cr, it has 4 Te at 2.80 Å, where Cd had 4 Te at 2.84 Å. At a charge of −1, with five unpaired electrons and 92% of the atoms' spin on one Cr, it has 4 Te at 2.82 Å, where Cd had 4 Te at 2.84 Å.", "In DD-RSH-CAM some of the charge is in a band at a charge of +4, so that state is left out.", "The defect's own relaxation in DD-RSH-CAM gained 0.14 eV at +2, 0.05 eV at +1, 0.06 eV at 0, 0.03 eV at −1 and 0.19 eV at −2.", "At a charge of −1 the defect can capture a hole from the valence-band top, which frees 2.51 eV. The atoms then move, by 2.8 amu^½ Å in mass-weighted distance, and give 0.21 eV to phonons, so the emission peaks at 2.30 eV. Of that relaxation, 0.10 eV is the correction for the cell's size, mostly for the ions' polarisation beyond it. The motion and its forces are only those within the cell. By the forces that set off that motion, the phonons' mean energy is 30 meV, and so the Huang–Rhys factor is 7.2. That makes the band 0.19 eV wide at half its height in the cold, and 0.26 eV at 300 K. The two states' parabolas cross 6.2 eV up, which is the classical barrier to capture without light. Any error in DD-RSH-CAM's gap passes into these energies. Stiff modes rule the phonons' mean energy, so the Huang–Rhys factor is a lower bound. This isn't the light of a transition within Cr's own d or f shells, which wasn't calculated. This hybrid's light, as it's calculated here, wasn't checked against measurement.", "Where Cr has a partly filled d or f shell, its levels are less sure, since its starting structures and spins come from semilocal functionals, and a hybrid too can misplace such a shell.", "The level (+1/0) lies so near the valence-band top that the charge +1 may not be stable."]}, "run_times": ["HSE06 single point, with a search for lower states, in our DFT code, 2 runs (48 atoms): 387 to 1,789 s each on 8 vCPUs (Intel Xeon).", "HSE06 relaxation, with a search for lower states, in our DFT code, 10 runs (48 atoms): 166 to 2,894 s each on 8 vCPUs (AMD EPYC, Intel Xeon).", "HSE06 band edges of the host in our DFT code, 2 runs (8 atoms): 9 to 14 s each on 16 vCPUs (AMD EPYC).", "HSE06 relaxation of the host's own cell in our DFT code (8 atoms): 12 s on 8 vCPUs (Intel Xeon).", "DD-RSH-CAM single point, with a search for lower states, in our DFT code, 2 runs (48 atoms): 474 to 6,064 s each on 8 vCPUs (AMD EPYC, Intel Xeon).", "DD-RSH-CAM relaxation, with a search for lower states, in our DFT code, 11 runs (48 atoms): 357 to 7,508 s each on 8 vCPUs (AMD EPYC, Intel Xeon).", "DD-RSH-CAM band edges of the host in our DFT code, 2 runs (8 atoms): 14 to 17 s each on 16 vCPUs (AMD EPYC).", "DD-RSH-CAM relaxation of the host's own cell in our DFT code (8 atoms): 51 s on 8 vCPUs (Intel Xeon).", "HSE06 single point of a reference in our DFT code, 2 runs (2 atoms): 29 to 35 s each on 8 vCPUs (AMD EPYC).", "r²SCAN+rVV10 single point, with a search for lower states, in our DFT code, 4 runs (48 atoms): 52 to 136 s each on 8 vCPUs (AMD EPYC).", "r²SCAN+rVV10 single point of a reference in our DFT code, 2 runs (2 atoms): 5 to 6 s each on 8 vCPUs (AMD EPYC)."]}